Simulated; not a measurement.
{"formula": "PrSc(BO3)2", "space_group": "R-3", "property": "effective masses", "method": {"name": "r²SCAN without spin–orbit coupling or phonons, as the bare bands' conductivity masses, averaged over each edge's carriers at 300 K", "program": "Our DFT code and BoltzTraP2 26.3.1", "known_error": "We have no test with 4f electrons in the core, and in our tests against HSE06 with spin–orbit coupling, r²SCAN's mean masses were 8% off for the electrons of 12 semiconductors and 13% off for the holes of nine, which were mostly too light."}, "notes": ["A carrier's mass is the harmonic mean over directions.", "The distance to the next band is the least at one k-point, among the states within 0.1 eV of the edge.", "Real 4f levels, which are left out, can lie within the gap, and then take the place of a band edge.", "Coordinates of k are in the reciprocal axes of the conventional cell.", "The remaining notes are on the crystal's structure and ground state.", "Pr is calculated as trivalent, with its 4f electrons held in the core, so their moment and levels are left out. Its PAW file is pslibrary's, regenerated with an added f projector that was set by agreement with VASP.", "Pr's filled 4f level can really lie above the anions' bands, and narrow the gap greatly.", "The gap in r²SCAN is usually too narrow, unless a real 4f level lies inside it."], "values": {"electron_mass_mₑ": 1.6, "electron_masses_by_direction_mₑ": {"in the ab plane": 1.7, "along c": 1.4}, "electron_density_of_states_mass_mₑ": 3.1, "effective_density_of_conduction_states_at_300_K_per_cm3": 1.4e+20, "conduction_bottom_at": "zone-boundary point k = (0, 0.5, 1)", "distance_to_the_next_conduction_band_eV": 0.36, "hole_mass_mₑ": 1.9, "hole_masses_by_direction_mₑ": {"in the ab plane": 1.7, "along c": 2.5}, "hole_density_of_states_mass_mₑ": 4.1, "effective_density_of_valence_states_at_300_K_per_cm3": 2.1e+20, "valence_top_at": "zone-boundary point k = (0, 0.5, 1)", "distance_to_the_next_valence_band_eV": 0.3}, "structure": {"cell": {"a": 4.963, "c": 16.421}, "sites": [["Pr", "3a", 0, 0, 0], ["Sc", "3b", 0, 0, 0.5], ["B", "6c", 0, 0, 0.2418], ["O", "18f", 0.0396, 0.2949, 0.2439]], "relaxed_in": "r²SCAN", "starting_structure": "a calculated one from the Alexandria database"}, "ground_state": {"method": "r²SCAN", "program": "our DFT code", "energy_above_hull_meV_per_atom": 21, "magnetic_order_without_4f_moments": "none"}, "run_times": {"this_property": ["Our DFT code, r²SCAN single point with band energies (10 atoms, 81 k-points, bands at 114 k-points): 12 s on 4 vCPUs (Intel Xeon).", "Our DFT code, r²SCAN single point with band energies, 4 runs (10 atoms, 81 k-points): from 6 s to 37 s (both of those: bands at 320 k-points) on 16 vCPUs, summing to 75 s.", "BoltzTraP2, band interpolation and Boltzmann transport (10 atoms, 5 bands, 595 irreducible k-points): 9 s on 4 vCPUs (AMD EPYC).", "Together these used 21 vCPU-minutes."]}}